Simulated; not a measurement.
{"material": "amorphous SiO₂/largely crystalline HfO₂ with an oxide layer of 50% Gd and 50% Nb", "family": "dipole layers between amorphous silica and largely crystalline hafnia", "design": {"dopant": "Nb", "codopant": "Gd", "share": 50}, "added_cations_1e14_per_cm2": {"Gd": 3.63, "Nb": 3.63}, "method": "Learned potentials made this structure. NEP89 quenched the two films, and PET-MAD relaxed them, and then, with every mass set to 25 u, melted the middle of the stack at 5000 K, held it at 3200 K for 4.5 ps, cooled it to 1400 K in 9 ps and then to 100 K, and relaxed it. r²SCAN in VASP at 420 eV (PAW, Γ point, dipole correction) then relaxed it for up to 12 steps, towards 0.12 eV/Å. Atoms tagged 0 stayed where the potentials put them, and those tagged 2 moved as one body. A threshold shift is the vacuum step of a blank, which is the same stack with a layer of HfO₂, less this stack's. The learned potential is poor for open 4f shells, so it melted Y in place of Gd, and only the DFT relaxation tells the two apart. There Gd is trivalent, with its 4f electrons held in the core, so their levels are left out of the gap. Our DFT code has no PAW file of Eu, Gd or Yb with 4f in the core, so VASP calculated these cells. The undoped ones are our DFT code's.", "check_against_measurements": "This method missed its check: for six elements, differences between mean shifts were 0.32 V off, where 0.25 was allowed and predicting no change gives 0.44. That supports a large change's direction, and not its size. The other quantities are unchecked. Measured with Gd alone, in other stacks: about −0.35 V from a cap of unknown dose, though +0.11 V without the gate's silicon overlayer (Caraveo-Frescas et al., Applied Physics Letters, 2012). No measured shift was compared for Nb.", "limits": "There is no silicon channel, gate metal or fixed charge, and the layer was put at the interface by hand. The potentials have no explicit long-range electrostatics. PET-MAD's energies favour large dipoles more than r²SCAN's do, so it probably exaggerates differences between layers. The slab's free faces can set its gap. The melt's height is fixed by an assumed volume for each oxide, which the added thickness mostly repeats.", "note": "This is one small glass. Its step scatters from glass to glass by 0.6 to 1.2 V, depending on the layer, so only the mean of many is a prediction. A state's shares are of its weight inside VASP's PAW spheres, and another division would give other shares.", "zero_of_the_shifts": "The blank only adds HfO₂ to HfO₂, which should shift nothing, yet its vacuum step lies 0.26 ± 0.05 V from that of the stack with no layer, for an unknown cause. So the zero of these shifts is unsure by about that much, and those from the blank were mostly more negative than the measured ones. This layer's mean shift is negative from the blank and positive from the stack with no layer, so the calculation doesn't show which way it moves a threshold.", "threshold_shift_of_all_cells_V": {"mean": -0.213, "standard_error": 0.074, "cells": 127, "mean_from_the_stack_with_no_layer": 0.05}, "r2SCAN": {"vacuum_step_hafnia_less_silica_eV": -0.201, "slab_gap_eV": 2.837, "highest_filled_state_shares": {"O": 0.94, "Si": 0.0, "Hf": 0.06, "Nb": 0.0, "Gd": 0.0}, "lowest_empty_state_shares": {"O": 0.17, "Si": 0.0, "Hf": 0.06, "Nb": 0.72, "Gd": 0.05}, "threshold_shift_V": -1.392, "largest_force_left_eV_per_angstrom": 0.232, "dopants": {"Gd": {"effective_coordination_number": 5.3, "oxygen_bond_angstrom": 2.287, "share_of_its_oxygens_on_Si": 0.43, "share_of_its_oxygens_on_Hf": 0.48}, "Nb": {"effective_coordination_number": 5.09, "oxygen_bond_angstrom": 1.975, "share_of_its_oxygens_on_Si": 0.05, "share_of_its_oxygens_on_Hf": 0.7}}, "Si_O_Si_bridges": 44, "oxygens_on_one_Si": 8, "O_O_bonds": 0}, "structure_from_the_learned_potentials": {"cell_angstrom": [10.5, 10.5, 29.0], "elements": "O O O Si O O Si O O Si Si Si O O Si Si O Si O Si O Si Si Si O O Si O Si O O O Si Si O O Si O O Si O O Si O O O O O O O O O O Si O Si Si O O Si O O O O O O O O Si O O O O O O O Hf Hf Hf Hf Hf Hf O Hf O Hf O O O O Hf O Hf O O O Hf O O Hf O O O O O O Hf Hf O O O O Hf Hf O O O O O O O O O O Hf O O O O O Hf Hf Hf Hf O Hf O Hf O O O O O Hf O Nb O O O Gd O Gd Nb O O O Nb O Gd O Gd O O O O Nb O O", "tags": "100100001000001110111101111100100010100001000010111100110001100001110101211222212111111212221122221122111111212121212111212221212211222212121221111111111111111111111111", "positions_angstrom": [[1.08, 0.24, 12.769], [1.394, 6.51, 7.334], [8.62, 4.161, 5.077], [0.62, 7.017, 10.867], [8.257, 10.079, 8.616], [5.277, 7.773, 5.549], [3.845, 8.242, 6.116], [9.301, 0.424, 6.515], [5.125, 8.462, 9.944], [4.896, 7.31, 8.827], [1.675, 0.043, 8.702], [8.517, 4.153, 8.205], [9.757, 8.275, 7.248], [2.667, 0.768, 7.665], [8.235, 9.835, 10.211], [8.689, 2.919, 13.059], [9.145, 3.992, 11.987], [6.628, 7.547, 6.402], [4.398, 6.001, 9.69], [0.613, 10.039, 11.396], [6.904, 0.106, 10.706], [7.677, 7.731, 12.235], [4.367, 3.67, 6.12], [4.888, 8.564, 11.537], [9.668, 10.381, 10.843], [3.482, 4.663, 12.06], [8.726, 5.308, 11.202], [10.04, 6.181, 11.642], [2.022, 5.938, 5.952], [6.277, 7.185, 7.969], [7.489, 6.13, 11.849], [3.202, 4.806, 5.985], [3.911, 0.792, 6.655], [8.727, 9.536, 7.166], [6.447, 2.479, 9.691], [3.847, 7.892, 7.72], [0.947, 1.51, 13.899], [3.892, 2.138, 5.697], [4.679, 3.568, 7.709], [0.535, 7.675, 8.055], [0.061, 2.708, 6.246], [1.99, 6.244, 10.629], [7.195, 4.681, 5.747], [7.486, 8.92, 6.335], [1.434, 8.998, 8.298], [0.747, 5.16, 5.235], [1.044, 8.266, 15.044], [3.81, 9.864, 5.874], [10.431, 7.254, 9.455], [7.87, 1.875, 12.126], [8.159, 8.335, 10.767], [3.959, 2.052, 9.725], [7.202, 4.192, 7.285], [10.064, 4.243, 5.896], [3.21, 6.048, 17.398], [3.514, 5.921, 11.079], [5.148, 2.332, 8.637], [7.341, 6.294, 5.686], [0.371, 0.977, 8.501], [6.615, 1.649, 11.12], [1.798, 0.08, 10.343], [2.702, 7.331, 5.362], [9.688, 4.899, 7.348], [8.979, 2.593, 8.321], [5.714, 4.137, 5.269], [0.964, 8.442, 11.656], [5.383, 1.814, 12.172], [8.45, 4.913, 9.645], [9.943, 1.676, 7.37], [3.942, 7.245, 11.977], [5.21, 1.019, 7.651], [3.914, 9.753, 11.966], [10.032, 0.928, 23.923], [5.152, 9.874, 17.9], [9.964, 2.48, 16.755], [1.282, 3.322, 21.907], [3.035, 4.739, 22.388], [1.282, 2.076, 23.495], [8.288, 7.321, 23.498], [6.034, 7.536, 16.832], [6.534, 4.74, 22.388], [8.129, 5.27, 19.483], [3.268, 10.286, 14.497], [8.457, 9.121, 19.176], [1.582, 3.909, 15.527], [4.925, 2.691, 19.973], [3.03, 9.692, 20.182], [8.294, 8.57, 21.916], [7.296, 6.622, 15.548], [1.284, 5.849, 22.108], [10.035, 9.985, 22.401], [1.286, 8.571, 21.915], [2.378, 2.305, 18.242], [8.682, 4.632, 17.703], [10.038, 8.617, 23.878], [3.034, 8.619, 23.871], [8.284, 2.074, 23.493], [3.032, 3.372, 23.863], [9.064, 10.234, 15.487], [4.544, 5.434, 18.695], [10.033, 3.37, 23.868], [4.783, 0.601, 22.104], [10.07, 9.728, 20.222], [6.723, 9.646, 20.201], [3.158, 5.027, 20.245], [5.183, 7.372, 18.873], [4.88, 9.097, 19.72], [2.955, 4.392, 14.072], [4.786, 5.853, 22.1], [7.503, 8.775, 17.255], [6.531, 3.37, 23.859], [1.332, 7.344, 19.213], [3.032, 9.987, 22.397], [7.482, 4.601, 16.038], [3.039, 6.176, 23.916], [1.228, 4.055, 18.293], [8.286, 0.597, 22.109], [9.948, 4.948, 20.268], [10.2, 9.139, 17.651], [6.249, 4.6, 20.098], [3.033, 0.931, 23.919], [8.265, 7.145, 19.277], [1.281, 0.599, 22.11], [4.781, 3.327, 21.905], [6.533, 9.988, 22.397], [4.235, 3.493, 18.277], [6.535, 6.177, 23.916], [6.176, 1.517, 19.199], [8.289, 3.322, 21.907], [8.286, 5.85, 22.104], [6.685, 0.862, 17.422], [1.285, 5.515, 19.714], [4.782, 2.077, 23.489], [4.787, 7.323, 23.495], [10.034, 6.175, 23.921], [10.035, 4.737, 22.393], [4.615, 3.816, 14.742], [1.285, 7.322, 23.499], [9.382, 4.912, 15.279], [6.536, 8.619, 23.868], [1.102, 0.746, 18.262], [4.785, 8.575, 21.912], [6.531, 0.93, 23.917], [1.264, 9.347, 19.192], [6.14, 5.498, 17.43], [2.039, 7.216, 16.387], [7.612, 3.443, 14.152], [2.69, 6.355, 14.625], [2.179, 2.461, 13.343], [5.841, 2.133, 14.431], [8.656, 8.065, 13.429], [2.62, 8.467, 13.554], [3.916, 10.114, 16.199], [0.478, 6.328, 16.821], [6.192, 8.381, 12.453], [5.7, 0.313, 15.632], [0.062, 4.222, 16.535], [4.465, 8.17, 15.747], [9.209, 7.997, 15.512], [3.409, 1.282, 16.888], [3.339, 1.393, 11.601], [10.01, 2.216, 13.647], [0.971, 0.903, 15.37], [6.771, 2.645, 16.481], [2.496, 8.936, 17.292], [10.097, 0.466, 16.781], [8.532, 0.562, 18.082], [3.15, 1.864, 19.948]]}, "structure_after_r2SCAN": {"cell_angstrom": [10.5, 10.5, 29.0], "elements": "O O O Si O O Si O O Si Si Si O O Si Si O Si O Si O Si Si Si O O Si O Si O O O Si Si O O Si O O Si O O Si O O O O O O O O O O Si O Si Si O O Si O O O O O O O O Si O O O O O O O Hf Hf Hf Hf Hf Hf O Hf O Hf O O O O Hf O Hf O O O Hf O O Hf O O O O O O Hf Hf O O O O Hf Hf O O O O O O O O O O Hf O O O O O Hf Hf Hf Hf O Hf O Hf O O O O O Hf O Nb O O O Gd O Gd Nb O O O Nb O Gd O Gd O O O O Nb O O", "tags": "100100001000001110111101111100100010100001000010111100110001100001110101211222212111111212221122221122111111212121212111212221212211222212121221111111111111111111111111", "positions_angstrom": [[1.056, 0.337, 12.722], [1.394, 6.51, 7.334], [8.62, 4.161, 5.077], [0.637, 7.05, 10.886], [8.257, 10.079, 8.616], [5.277, 7.773, 5.549], [3.845, 8.242, 6.116], [9.301, 0.424, 6.515], [5.143, 8.469, 9.923], [4.896, 7.31, 8.827], [1.675, 0.043, 8.702], [8.517, 4.153, 8.205], [9.757, 8.275, 7.248], [2.667, 0.768, 7.665], [8.223, 9.816, 10.202], [8.654, 2.922, 12.997], [9.188, 4.042, 12.009], [6.628, 7.547, 6.402], [4.392, 6.002, 9.675], [0.62, 10.034, 11.403], [6.888, 0.088, 10.688], [7.683, 7.739, 12.185], [4.367, 3.67, 6.12], [4.917, 8.573, 11.511], [9.665, 10.314, 10.832], [3.484, 4.674, 12.055], [8.735, 5.324, 11.201], [10.028, 6.227, 11.635], [2.022, 5.938, 5.952], [6.277, 7.185, 7.969], [7.48, 6.133, 11.84], [3.202, 4.806, 5.985], [3.911, 0.792, 6.655], [8.727, 9.536, 7.166], [6.464, 2.475, 9.642], [3.847, 7.892, 7.72], [0.93, 1.593, 13.845], [3.892, 2.138, 5.697], [4.679, 3.568, 7.709], [0.535, 7.675, 8.055], [0.061, 2.708, 6.246], [1.999, 6.264, 10.648], [7.195, 4.681, 5.747], [7.486, 8.92, 6.335], [1.434, 8.998, 8.298], [0.747, 5.16, 5.235], [1.063, 8.323, 15.054], [3.81, 9.864, 5.874], [10.455, 7.266, 9.463], [7.97, 1.905, 11.94], [8.102, 8.295, 10.685], [3.961, 2.062, 9.721], [7.202, 4.192, 7.285], [10.064, 4.243, 5.896], [2.973, 6.021, 17.496], [3.524, 5.927, 11.075], [5.148, 2.332, 8.637], [7.341, 6.294, 5.686], [0.371, 0.977, 8.501], [6.643, 1.648, 11.07], [1.795, 0.067, 10.334], [2.702, 7.331, 5.362], [9.688, 4.899, 7.348], [8.979, 2.593, 8.321], [5.714, 4.137, 5.269], [0.988, 8.455, 11.684], [5.43, 1.827, 12.133], [8.452, 4.907, 9.646], [9.943, 1.676, 7.37], [3.994, 7.239, 11.96], [5.21, 1.019, 7.651], [3.948, 9.753, 11.937], [10.093, 1.198, 23.671], [4.994, 10.313, 17.907], [9.829, 2.522, 16.666], [1.344, 3.591, 21.655], [3.096, 5.008, 22.136], [1.343, 2.346, 23.243], [8.349, 7.59, 23.246], [6.004, 7.657, 16.556], [6.596, 5.009, 22.136], [8.224, 5.386, 19.355], [3.34, 10.51, 14.351], [8.458, 9.227, 19.086], [1.508, 3.94, 15.445], [4.979, 2.787, 19.808], [3.081, 9.833, 20.02], [8.355, 8.84, 21.663], [7.347, 6.764, 15.396], [1.345, 6.119, 21.856], [10.096, 10.254, 22.149], [1.347, 8.84, 21.663], [2.438, 2.442, 18.063], [8.493, 4.715, 17.537], [10.099, 8.887, 23.625], [3.095, 8.889, 23.619], [8.345, 2.343, 23.241], [3.093, 3.641, 23.611], [9.028, 10.326, 15.38], [4.623, 5.548, 18.528], [10.094, 3.639, 23.616], [4.844, 0.87, 21.852], [10.081, 9.936, 20.048], [6.71, 9.818, 19.983], [3.192, 5.223, 20.044], [5.112, 7.54, 18.527], [4.887, 9.2, 19.526], [2.921, 4.495, 14.062], [4.847, 6.123, 21.848], [7.323, 8.988, 17.199], [6.592, 3.64, 23.607], [1.384, 7.561, 18.881], [3.093, 10.257, 22.145], [7.352, 4.647, 15.847], [3.1, 6.446, 23.664], [1.179, 4.036, 18.16], [8.347, 0.867, 21.857], [10.082, 5.222, 20.024], [10.209, 9.195, 17.556], [6.275, 4.851, 19.847], [3.094, 1.2, 23.667], [8.228, 7.246, 19.033], [1.342, 0.868, 21.858], [4.842, 3.596, 21.652], [6.594, 10.258, 22.144], [4.264, 3.617, 18.151], [6.596, 6.446, 23.663], [6.396, 1.796, 19.086], [8.35, 3.591, 21.655], [8.347, 6.12, 21.852], [6.73, 0.92, 17.36], [1.401, 5.667, 19.322], [4.843, 2.346, 23.237], [4.848, 7.593, 23.242], [10.095, 6.444, 23.668], [10.096, 5.006, 22.14], [4.633, 4.026, 14.68], [1.346, 7.591, 23.247], [9.266, 4.915, 15.101], [6.598, 8.888, 23.616], [1.187, 0.862, 18.123], [4.846, 8.845, 21.66], [6.592, 1.2, 23.665], [1.301, 9.54, 19.118], [5.894, 5.614, 16.989], [1.894, 7.354, 16.546], [7.488, 3.417, 14.008], [2.64, 6.367, 14.717], [2.154, 2.554, 13.307], [5.657, 2.152, 14.423], [8.706, 8.14, 13.314], [2.828, 8.452, 13.688], [3.856, 10.338, 16.136], [0.29, 6.363, 16.836], [6.209, 8.396, 12.45], [5.734, 0.292, 15.595], [-0.056, 4.273, 16.406], [4.363, 8.293, 15.578], [9.234, 8.085, 15.425], [3.432, 1.633, 16.541], [3.334, 1.393, 11.629], [9.965, 2.247, 13.642], [1.006, 0.967, 15.311], [6.752, 2.688, 16.362], [2.529, 9.157, 17.232], [10.104, 0.541, 16.692], [8.566, 0.61, 18.042], [3.244, 1.922, 19.729]]}, "run_times": ["melt and quench of 2 cells with the learned potential PET-MAD, 64 runs (168 atoms): 2,176 to 6,065 s each on 4 vCPUs (AMD EPYC, Intel Xeon).", "r²SCAN relaxation in VASP, 128 runs (168 atoms): 936 to 8,833 s each on 16 vCPUs (AMD EPYC, Intel Xeon).", "HSE06 single point in VASP, 4 runs (168 atoms): 1,689 to 2,091 s each on 16 vCPUs (AMD EPYC)."]}